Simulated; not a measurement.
{"series": "one dangling bond's passivants (at H189, a dangling bond on Si, backed by three O) in a stack of SiO₂ on the polar faces of 4H-SiC, by the passivant", "what_changes": "the passivant", "about": "These values are gathered from the members' own records, and the series may have further members that aren't given here. A pair of members is compared in the methods that have both. The methods disagree on it if two put it in opposite orders, each by more than any stated margin, and it's otherwise too close to tell if one is within that margin. Signs are counted likewise. A percentage is null where the mean size is within the margin. Agreement between methods doesn't show that they're right.", "quantities": [{"quantity": "the energy that passivation takes up, in eV, with atoms exchanged with their elements and the Fermi level at mid-gap in 4H-SiC", "methods_and_checks": ["Plane-wave PAW DFT, with waves that fade out about a cutoff of 510 eV and end at 561, the one k-point (¼, ¼, ¼) and 0.01 eV of Gaussian smearing. The meta-GGA r²SCAN and the screened hybrid HSE06 each relaxed all the atoms, at a fixed lattice. The learned potential PET-MAD proposed the forms. Each defect is in its lowest held charge, and a group such as OH is whole unless a note says otherwise. A layer's band edges are calculated apart, in the same functional on a k-mesh, and lined up by the potential at its inner atoms. They are the bulk material's, and lack a thin layer's confinement, though a monolayer's are those of the lone sheet. A crystal's have r²SCAN's shift from spin–orbit coupling, which nothing else has, and a glass's lie in the tails of its bands. Against 10 measured activation energies of H₂'s reaction with dangling bonds and of the H's loss, with zero-point terms, HSE06 was 0.35 eV off on average (16% of their size). That missed our marks, but beat predicting no change between like cases. The others' mean misses were: HISS 0.36 eV (17%), r²SCAN 0.39 eV (18%). At the Si and Ge of a channel, its barriers counted from H₂ in the gas were on average 0.33 eV too low (21%), and its energies to free an H atom 0.48 eV too high (18%). Some of the measured barriers count from H₂ dissolved in the oxide, which could move that first error by 0.1 eV (6%) either way. Those are all in Si, SiGe, SiC or SiO₂, and no other material's, passivant's or step's energy was checked. r²SCAN's anharmonic X–H stretches were on average 2.6% from 12 measured ones, some of them on free surfaces. That failed our check, as it did no better between like cases than predicting no change. Against 10 measured levels of dangling bonds at Si and SiC under SiO₂, HSE06 was 0.58 eV off on average (28% of the gap). That failed our check, as it did no better between like cases than predicting no change. On Si its +1/0 levels were on average 0.31 eV too low (28%), and its 0/−1 levels 0.13 eV too high (12%). On SiC those of a C adatom over a second-layer C, which may not be the measured centre, were 2.01 eV too high (62%). On the hollow site, which was tried afterwards, its +1/0 level was 0.43 eV too low (13%), and its 0/−1 level 0.92 eV too high (28%). Against 46 measured levels of main-group defects in bulk crystals, placed in the middle of such stacks' channels, HSE06 gave a value for 43, and was 0.13 eV off on average (7% of the gap). That missed our marks, but beat predicting no change between like cases. Against 24 measured levels of transition metals placed likewise, HSE06 was 0.18 eV off on average (13% of the gap). That passed our check. Against 9 measured levels in insulators, which are less surely assigned, HSE06 gave a value for 7, and was 0.54 eV off on average (8% of the insulator's calculated gap), mostly too low. That missed our marks, but beat predicting no change between like cases. Against 36 measured valence offsets at insulators, HSE06 was 0.73 eV off on average (36% of their size), mostly too low. That missed our marks, but beat predicting no change between like cases. HSE06's isotropic hyperfine couplings were a median of 22% from 9 measured ones. That missed our marks, but beat predicting no change between like cases. For SiO₂ on the polar faces of 4H-SiC, the HSE06 barrier for holes from 4H-SiC into amorphous SiO₂, at its (0001) face, is 0.64 eV (23%) under the median of 4 laboratories' measurements, which span 1.1 eV. For SiO₂ on the polar faces of 4H-SiC, the HSE06 barrier for electrons from the valence edge of 4H-SiC into amorphous SiO₂, at its (0001) face, is 0.72 eV (12%) under one laboratory's measurement."], "members": [{"member": "Al in place of the Si", "note": "At mid-gap HSE06 has the charge +1 when bare, and 0 with the passivant.", "HSE06": -1.28, "HISS": -1.28, "r²SCAN": -1.55}, {"member": "As in place of the Si", "note": "At mid-gap HSE06 has the charge +1 when bare, and 0 with the passivant.", "HSE06": 1.94, "HISS": 2.2, "r²SCAN": 1.78}, {"member": "B in place of the Si", "note": "At mid-gap HSE06 has the charge +1 when bare, and 0 with the passivant.", "HSE06": -0.99, "HISS": -0.87, "r²SCAN": -1.09}, {"member": "Br", "note": "At mid-gap HSE06 has the charge +1 when bare, and 0 with the passivant. The stack was built round an H atom at this site, so a larger passivant may have less room than one that was there as the insulator grew.", "HSE06": -2.15, "HISS": -2.22, "r²SCAN": -2.62}, {"member": "CH₃", "note": "At mid-gap HSE06 has the charge +1 when bare, and 0 with the passivant. The stack was built round an H atom at this site, so a larger passivant may have less room than one that was there as the insulator grew.", "HSE06": -2.3, "HISS": -2.39, "r²SCAN": -2.6}, {"member": "Cl", "note": "At mid-gap HSE06 has the charge +1 when bare, and 0 with the passivant. The stack was built round an H atom at this site, so a larger passivant may have less room than one that was there as the insulator grew.", "HSE06": -2.84, "HISS": -2.92, "r²SCAN": -3.29}, {"member": "F", "note": "At mid-gap HSE06 has the charge +1 when bare, and 0 with the passivant. The stack was built round an H atom at this site, so a larger passivant may have less room than one that was there as the insulator grew.", "HSE06": -5.62, "HISS": -5.82, "r²SCAN": -5.99}, {"member": "H", "note": "At mid-gap HSE06 has the charge +1 when bare, and 0 with the passivant.", "HSE06": -1.48, "HISS": -1.48, "r²SCAN": -1.73}, {"member": "NH₂", "note": "At mid-gap HSE06 has the charge +1 when bare, and 0 with the passivant. The stack was built round an H atom at this site, so a larger passivant may have less room than one that was there as the insulator grew.", "HSE06": -2.88, "HISS": -3.05, "r²SCAN": -3.2}, {"member": "O", "note": "At mid-gap HSE06 has the charge +1 when bare, and −1 with the passivant. The stack was built round an H atom at this site, so a larger passivant may have less room than one that was there as the insulator grew. In HSE06 the passivant isn't only a cap, as it also bonds to other atoms: in charge −1, Si218. Such a charge's energies aren't those of one bond.", "HSE06": -2.8, "HISS": -2.79, "r²SCAN": -3.38}, {"member": "OH", "note": "At mid-gap HSE06 has the charge +1 when bare, and 0 with the passivant. The stack was built round an H atom at this site, so a larger passivant may have less room than one that was there as the insulator grew.", "HSE06": -4.98, "HISS": -5.19, "r²SCAN": -5.3}, {"member": "P in place of the Si", "note": "At mid-gap HSE06 has the charge +1 when bare, and 0 with the passivant.", "HSE06": 0.96, "HISS": 1.14, "r²SCAN": 0.87}, {"member": "S", "note": "At mid-gap HSE06 has the charge +1 when bare, and 0 with the passivant. The stack was built round an H atom at this site, so a larger passivant may have less room than one that was there as the insulator grew.", "HSE06": -0.28, "HISS": -0.37, "r²SCAN": -0.68}, {"member": "SH", "note": "At mid-gap HSE06 has the charge +1 when bare, and 0 with the passivant. The stack was built round an H atom at this site, so a larger passivant may have less room than one that was there as the insulator grew.", "HSE06": -1.82, "HISS": -1.9, "r²SCAN": -2.15}, {"member": "Sb in place of the Si", "note": "At mid-gap HSE06 has the charge +1 when bare, and 0 with the passivant.", "HSE06": 1.8, "HISS": 2.06, "r²SCAN": 1.48}], "agreement": {"margin": 0.05, "all methods": {"on_each_member's_sign": {"agree": 15, "disagree": 0}, "on_each_pair's_order": {"agree": 101, "disagree": 3, "too_close_to_tell": 1}}, "HISS against HSE06": {"on_each_member's_sign": {"agree": 15, "disagree": 0}, "on_each_pair's_order": {"agree": 103, "disagree": 0, "too_close_to_tell": 2}, "mean_difference": -0.0107, "mean_absolute_difference_as_percent_of_the_mean_size": 5.3, "mean_absolute_difference_in_changes_between_members_as_percent_of_their_mean_size": 7.0}, "r²SCAN against HSE06": {"on_each_member's_sign": {"agree": 15, "disagree": 0}, "on_each_pair's_order": {"agree": 101, "disagree": 1, "too_close_to_tell": 3}, "mean_difference": -0.315, "mean_absolute_difference_as_percent_of_the_mean_size": 13.9, "mean_absolute_difference_in_changes_between_members_as_percent_of_their_mean_size": 6.1}}}, {"quantity": "the level 0/−1 with the passivant, in eV over the valence edge of 4H-SiC", "methods_and_checks": ["Plane-wave PAW DFT, with waves that fade out about a cutoff of 510 eV and end at 561, the one k-point (¼, ¼, ¼) and 0.01 eV of Gaussian smearing. The meta-GGA r²SCAN and the screened hybrid HSE06 each relaxed all the atoms, at a fixed lattice. The learned potential PET-MAD proposed the forms. Each defect is in its lowest held charge, and a group such as OH is whole unless a note says otherwise. A layer's band edges are calculated apart, in the same functional on a k-mesh, and lined up by the potential at its inner atoms. They are the bulk material's, and lack a thin layer's confinement, though a monolayer's are those of the lone sheet. A crystal's have r²SCAN's shift from spin–orbit coupling, which nothing else has, and a glass's lie in the tails of its bands. Against 10 measured activation energies of H₂'s reaction with dangling bonds and of the H's loss, with zero-point terms, HSE06 was 0.35 eV off on average (16% of their size). That missed our marks, but beat predicting no change between like cases. The others' mean misses were: HISS 0.36 eV (17%), r²SCAN 0.39 eV (18%). At the Si and Ge of a channel, its barriers counted from H₂ in the gas were on average 0.33 eV too low (21%), and its energies to free an H atom 0.48 eV too high (18%). Some of the measured barriers count from H₂ dissolved in the oxide, which could move that first error by 0.1 eV (6%) either way. Those are all in Si, SiGe, SiC or SiO₂, and no other material's, passivant's or step's energy was checked. r²SCAN's anharmonic X–H stretches were on average 2.6% from 12 measured ones, some of them on free surfaces. That failed our check, as it did no better between like cases than predicting no change. Against 10 measured levels of dangling bonds at Si and SiC under SiO₂, HSE06 was 0.58 eV off on average (28% of the gap). That failed our check, as it did no better between like cases than predicting no change. On Si its +1/0 levels were on average 0.31 eV too low (28%), and its 0/−1 levels 0.13 eV too high (12%). On SiC those of a C adatom over a second-layer C, which may not be the measured centre, were 2.01 eV too high (62%). On the hollow site, which was tried afterwards, its +1/0 level was 0.43 eV too low (13%), and its 0/−1 level 0.92 eV too high (28%). Against 46 measured levels of main-group defects in bulk crystals, placed in the middle of such stacks' channels, HSE06 gave a value for 43, and was 0.13 eV off on average (7% of the gap). That missed our marks, but beat predicting no change between like cases. Against 24 measured levels of transition metals placed likewise, HSE06 was 0.18 eV off on average (13% of the gap). That passed our check. Against 9 measured levels in insulators, which are less surely assigned, HSE06 gave a value for 7, and was 0.54 eV off on average (8% of the insulator's calculated gap), mostly too low. That missed our marks, but beat predicting no change between like cases. Against 36 measured valence offsets at insulators, HSE06 was 0.73 eV off on average (36% of their size), mostly too low. That missed our marks, but beat predicting no change between like cases. HSE06's isotropic hyperfine couplings were a median of 22% from 9 measured ones. That missed our marks, but beat predicting no change between like cases. For SiO₂ on the polar faces of 4H-SiC, the HSE06 barrier for holes from 4H-SiC into amorphous SiO₂, at its (0001) face, is 0.64 eV (23%) under the median of 4 laboratories' measurements, which span 1.1 eV. For SiO₂ on the polar faces of 4H-SiC, the HSE06 barrier for electrons from the valence edge of 4H-SiC into amorphous SiO₂, at its (0001) face, is 0.72 eV (12%) under one laboratory's measurement."], "members": [{"member": "As in place of the Si", "HSE06": 4.19, "HISS": 4.59, "TASK": 3.51, "r²SCAN": 3.64}, {"member": "O", "note": "The stack was built round an H atom at this site, so a larger passivant may have less room than one that was there as the insulator grew. In HSE06 the passivant isn't only a cap, as it also bonds to other atoms: in charge −1, Si218. Such a charge's energies aren't those of one bond.", "HSE06": 0.53, "HISS": 0.97, "TASK": 0.27, "r²SCAN": 0.1}, {"member": "S", "note": "The stack was built round an H atom at this site, so a larger passivant may have less room than one that was there as the insulator grew.", "HSE06": 1.88, "HISS": 2.28, "TASK": 1.32, "r²SCAN": 1.42}], "agreement": {"margin": 0.05, "HISS against HSE06": {"on_each_member's_sign": {"agree": 3, "disagree": 0}, "on_each_pair's_order": {"agree": 3, "disagree": 0}, "mean_difference": 0.413, "mean_absolute_difference_as_percent_of_the_mean_size": 18.8, "mean_absolute_difference_in_changes_between_members_as_percent_of_their_mean_size": 1.1}, "TASK against HSE06": {"on_each_member's_sign": {"agree": 3, "disagree": 0}, "on_each_pair's_order": {"agree": 3, "disagree": 0}, "mean_difference": -0.5, "mean_absolute_difference_as_percent_of_the_mean_size": 22.7, "mean_absolute_difference_in_changes_between_members_as_percent_of_their_mean_size": 11.5}, "r²SCAN against HSE06": {"on_each_member's_sign": {"agree": 3, "disagree": 0}, "on_each_pair's_order": {"agree": 3, "disagree": 0}, "mean_difference": -0.48, "mean_absolute_difference_as_percent_of_the_mean_size": 21.8, "mean_absolute_difference_in_changes_between_members_as_percent_of_their_mean_size": 3.3}}}, {"quantity": "the binding energy against the free atoms or radicals, in eV, with the Fermi level at mid-gap in 4H-SiC", "methods_and_checks": ["Plane-wave PAW DFT, with waves that fade out about a cutoff of 510 eV and end at 561, the one k-point (¼, ¼, ¼) and 0.01 eV of Gaussian smearing. The meta-GGA r²SCAN and the screened hybrid HSE06 each relaxed all the atoms, at a fixed lattice. The learned potential PET-MAD proposed the forms. Each defect is in its lowest held charge, and a group such as OH is whole unless a note says otherwise. A layer's band edges are calculated apart, in the same functional on a k-mesh, and lined up by the potential at its inner atoms. They are the bulk material's, and lack a thin layer's confinement, though a monolayer's are those of the lone sheet. A crystal's have r²SCAN's shift from spin–orbit coupling, which nothing else has, and a glass's lie in the tails of its bands. Against 10 measured activation energies of H₂'s reaction with dangling bonds and of the H's loss, with zero-point terms, HSE06 was 0.35 eV off on average (16% of their size). That missed our marks, but beat predicting no change between like cases. The others' mean misses were: HISS 0.36 eV (17%), r²SCAN 0.39 eV (18%). At the Si and Ge of a channel, its barriers counted from H₂ in the gas were on average 0.33 eV too low (21%), and its energies to free an H atom 0.48 eV too high (18%). Some of the measured barriers count from H₂ dissolved in the oxide, which could move that first error by 0.1 eV (6%) either way. Those are all in Si, SiGe, SiC or SiO₂, and no other material's, passivant's or step's energy was checked. r²SCAN's anharmonic X–H stretches were on average 2.6% from 12 measured ones, some of them on free surfaces. That failed our check, as it did no better between like cases than predicting no change. Against 10 measured levels of dangling bonds at Si and SiC under SiO₂, HSE06 was 0.58 eV off on average (28% of the gap). That failed our check, as it did no better between like cases than predicting no change. On Si its +1/0 levels were on average 0.31 eV too low (28%), and its 0/−1 levels 0.13 eV too high (12%). On SiC those of a C adatom over a second-layer C, which may not be the measured centre, were 2.01 eV too high (62%). On the hollow site, which was tried afterwards, its +1/0 level was 0.43 eV too low (13%), and its 0/−1 level 0.92 eV too high (28%). Against 46 measured levels of main-group defects in bulk crystals, placed in the middle of such stacks' channels, HSE06 gave a value for 43, and was 0.13 eV off on average (7% of the gap). That missed our marks, but beat predicting no change between like cases. Against 24 measured levels of transition metals placed likewise, HSE06 was 0.18 eV off on average (13% of the gap). That passed our check. Against 9 measured levels in insulators, which are less surely assigned, HSE06 gave a value for 7, and was 0.54 eV off on average (8% of the insulator's calculated gap), mostly too low. That missed our marks, but beat predicting no change between like cases. Against 36 measured valence offsets at insulators, HSE06 was 0.73 eV off on average (36% of their size), mostly too low. That missed our marks, but beat predicting no change between like cases. HSE06's isotropic hyperfine couplings were a median of 22% from 9 measured ones. That missed our marks, but beat predicting no change between like cases. For SiO₂ on the polar faces of 4H-SiC, the HSE06 barrier for holes from 4H-SiC into amorphous SiO₂, at its (0001) face, is 0.64 eV (23%) under the median of 4 laboratories' measurements, which span 1.1 eV. For SiO₂ on the polar faces of 4H-SiC, the HSE06 barrier for electrons from the valence edge of 4H-SiC into amorphous SiO₂, at its (0001) face, is 0.72 eV (12%) under one laboratory's measurement."], "members": [{"member": "Br", "note": "At mid-gap HSE06 has the charge +1 when bare, and 0 with the passivant. The stack was built round an H atom at this site, so a larger passivant may have less room than one that was there as the insulator grew.", "HSE06": 3.29, "HISS": 3.28, "r²SCAN": 3.77}, {"member": "CH₃", "note": "At mid-gap HSE06 has the charge +1 when bare, and 0 with the passivant. The stack was built round an H atom at this site, so a larger passivant may have less room than one that was there as the insulator grew.", "HSE06": 3.41, "HISS": 3.39, "r²SCAN": 3.7}, {"member": "Cl", "note": "At mid-gap HSE06 has the charge +1 when bare, and 0 with the passivant. The stack was built round an H atom at this site, so a larger passivant may have less room than one that was there as the insulator grew.", "HSE06": 4.14, "HISS": 4.13, "r²SCAN": 4.59}, {"member": "F", "note": "At mid-gap HSE06 has the charge +1 when bare, and 0 with the passivant. The stack was built round an H atom at this site, so a larger passivant may have less room than one that was there as the insulator grew.", "HSE06": 6.4, "HISS": 6.47, "r²SCAN": 6.85}, {"member": "H", "note": "At mid-gap HSE06 has the charge +1 when bare, and 0 with the passivant.", "HSE06": 3.75, "HISS": 3.74, "r²SCAN": 4.06}, {"member": "NH₂", "note": "At mid-gap HSE06 has the charge +1 when bare, and 0 with the passivant. The stack was built round an H atom at this site, so a larger passivant may have less room than one that was there as the insulator grew.", "HSE06": 4.36, "HISS": 4.41, "r²SCAN": 4.68}, {"member": "O", "note": "At mid-gap HSE06 has the charge +1 when bare, and −1 with the passivant. The stack was built round an H atom at this site, so a larger passivant may have less room than one that was there as the insulator grew. In HSE06 the passivant isn't only a cap, as it also bonds to other atoms: in charge −1, Si218. Such a charge's energies aren't those of one bond.", "HSE06": 5.52, "HISS": 5.32, "r²SCAN": 6.21}, {"member": "OH", "note": "At mid-gap HSE06 has the charge +1 when bare, and 0 with the passivant. The stack was built round an H atom at this site, so a larger passivant may have less room than one that was there as the insulator grew.", "HSE06": 5.37, "HISS": 5.41, "r²SCAN": 5.75}, {"member": "S", "note": "At mid-gap HSE06 has the charge +1 when bare, and 0 with the passivant. The stack was built round an H atom at this site, so a larger passivant may have less room than one that was there as the insulator grew.", "HSE06": 3.12, "HISS": 3.07, "r²SCAN": 3.63}, {"member": "SH", "note": "At mid-gap HSE06 has the charge +1 when bare, and 0 with the passivant. The stack was built round an H atom at this site, so a larger passivant may have less room than one that was there as the insulator grew.", "HSE06": 3.16, "HISS": 3.14, "r²SCAN": 3.59}], "agreement": {"margin": 0.05, "all methods": {"on_each_member's_sign": {"agree": 10, "disagree": 0}, "on_each_pair's_order": {"agree": 42, "disagree": 2, "too_close_to_tell": 1}}, "HISS against HSE06": {"on_each_member's_sign": {"agree": 10, "disagree": 0}, "on_each_pair's_order": {"agree": 43, "disagree": 1, "too_close_to_tell": 1}, "mean_difference": -0.016, "mean_absolute_difference_as_percent_of_the_mean_size": 1.1, "mean_absolute_difference_in_changes_between_members_as_percent_of_their_mean_size": 5.8}, "r²SCAN against HSE06": {"on_each_member's_sign": {"agree": 10, "disagree": 0}, "on_each_pair's_order": {"agree": 43, "disagree": 1, "too_close_to_tell": 1}, "mean_difference": 0.431, "mean_absolute_difference_as_percent_of_the_mean_size": 10.1, "mean_absolute_difference_in_changes_between_members_as_percent_of_their_mean_size": 10.1}}}]}